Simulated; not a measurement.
{"formula": "W2N3", "space_group": "Cm", "property": "Bader charges", "method": {"name": "r²SCAN, with Bader's analysis of the density", "program": "our DFT code", "known_error": "In our tests on over 100 crystals, our DFT code's and VASP's mean charges of an element differed by 0.01 e in the median, and by about 0.3 e at most, in perchlorates, where our DFT code's match a calculation with all the electrons."}, "notes": ["Sites are numbered by element in the order of the structure's list, and are given only where an element's atoms differ by 0.05 e or more.", "A Bader charge is not an oxidation state: in a salt it's usually smaller, and in an alloy it also counts how the atoms share the space.", "Our own script averages the atoms' charges, and gives any maximum of the density on a bond between two like atoms of a non-metal or metalloid to those atoms.", "Electrons between the atoms, as in an electride, count as an atom's unless the density has a maximum there.", "The values leave out spin–orbit coupling."], "caution": "The crystal's structure or ground state is in some doubt; see the notes after the results.", "structure": {"cell": {"a": 4.991, "b": 8.591, "c": 5.342, "beta": 108.34}, "sites": [["W", "2a", 0, 0, 0], ["W", "2a", 0.1854, 0, 0.5372], ["W", "4b", 0.015, 0.3315, 0.0245], ["N", "2a", 0.5833, 0, 0.7657], ["N", "2a", 0.7736, 0, 0.268], ["N", "4b", 0.0989, 0.1665, 0.763], ["N", "4b", 0.2547, 0.1581, 0.2658]], "relaxed_in": "r²SCAN", "starting_structure": "a calculated one from the Materials Project"}, "values": {"mean_charges_e": {"W": 2.07, "N": -1.38}, "charges_of_unlike_sites_e": {"W1": 1.88, "W2": 2.58, "W3": 1.91}, "mean_basin_volumes_Å3": {"W": 10.4, "N": 11.2}}, "ground_state": {"method": "r²SCAN", "program": "our DFT code", "energy_above_hull_meV_per_atom": 0, "magnetic_order": "none"}, "notes_on_the_results": {"notes": ["The remaining notes are on the crystal's structure and ground state.", "The ground state's bands, in r²SCAN, touch or overlap only slightly, and that functional can close a real gap."]}, "run_times": {"this_property": ["Our DFT code, r²SCAN single point with Bader charges (10 atoms, 768 k-points): 22 s on 16 vCPUs (AMD EPYC)."]}}